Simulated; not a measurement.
{"formula": "In12GaBi3", "space_group": "P4/mmm", "property": "Bader charges", "method": {"name": "r²SCAN, with Bader's analysis of the density", "program": "our DFT code", "known_error": "In our tests on over 100 crystals, our DFT code's and VASP's mean charges of an element differed by 0.01 e in the median, and by about 0.3 e at most, in perchlorates, where our DFT code's match a calculation with all the electrons."}, "notes": ["Sites are numbered by element in the order of the structure's list, and are given only where an element's atoms differ by 0.05 e or more.", "A Bader charge is not an oxidation state: in a salt it's usually smaller, and in an alloy it also counts how the atoms share the space.", "Our own script averages the atoms' charges, and gives any maximum of the density on a bond between two like atoms of a non-metal or metalloid to those atoms.", "Electrons between the atoms, as in an electride, count as an atom's unless the density has a maximum there.", "The values leave out spin–orbit coupling."], "values": {"mean_charges_e": {"In": 0.08, "Ga": -0.08, "Bi": -0.31}, "charges_of_unlike_sites_e": {"In1": -0.02, "In2": 0.08, "In3": 0.07, "In4": 0.1, "In5": 0.1}, "mean_basin_volumes_Å3": {"In": 26.3, "Ga": 22.8, "Bi": 32.8}}, "structure": {"cell": {"a": 4.973, "c": 17.691}, "sites": [["In", "1a", 0, 0, 0], ["In", "1b", 0, 0, 0.5], ["In", "2g", 0, 0, 0.2473], ["In", "4i", 0, 0.5, 0.1134], ["In", "4i", 0, 0.5, 0.3714], ["Ga", "1c", 0.5, 0.5, 0], ["Bi", "1d", 0.5, 0.5, 0.5], ["Bi", "2h", 0.5, 0.5, 0.2361]], "relaxed_in": "r²SCAN", "starting_structure": "a calculated one from the Alexandria database"}, "ground_state": {"method": "r²SCAN", "program": "our DFT code", "energy_above_hull_meV_per_atom": 92, "magnetic_order": "none"}, "run_times": {"this_property": ["Our DFT code, r²SCAN single point with Bader charges (16 atoms, 484 k-points): 24 s on 16 vCPUs (AMD EPYC)."]}}